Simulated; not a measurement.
{"material": "amorphous Si₅₃Ge₄₇ oxide", "family": "silicate glasses and oxynitrides", "design": {"base": "Si", "second": "Ge", "second_percent": 47, "third": null, "third_percent": 0, "fourth": null, "fourth_percent": 0, "nitrogen": 0}, "nominal_atomic_percent": {"Ge": 15.67, "O": 66.67, "Si": 17.67}, "method": "One cell of this glass, which learned potentials quenched from the melt and DFT then relaxed. One cell's values scatter about the glass's. Springs kept the hot anions from pairing. So fast a quench leaves more disorder than a real glass has, and the composition may really crystallise or unmix. VASP then calculated the cells in r²SCAN+rVV10 at one k-point, without spin. A cell counts as relaxed if no force is over 0.15 eV/Å. A learned potential proposes how the ions follow a strain or a field, and directions in which it slides are pinned. That can leave one cell's modulus a fifth too high. The moduli are Voigt's averages, an upper bound. Neighbours are counted within 1.32 times the cation's usual distance to its three nearest anions, and their means are over the cations. The mean bond length averages each kind of bond's median. The formation energy is from the elements' crystals and molecules, whose runs had their own cutoff and k-meshes, with no correction. The electrons' responses are plain r²SCAN's. The spectrum is of independent electrons on a finer mesh, with the empty bands raised by HSE06's shift. Tauc's line is fitted where α is 30,000 to 200,000 per cm, and no gap is given where it ends well below the cells' lowest transitions. The index is at 633 nm, from ε∞ in a finite field, with that spectrum's dispersion.", "check_against_measurements": {"summary": "Against measurements on dense films and bulk glasses of oxides and oxynitrides, this method's mean error, and its root-mean-square error in a change, were: density 1% low and 5% (45 cases); Young's modulus 18% low and 21% (29 cases); index 1% high and 3% (34 cases); dielectric constant κ 3% low and 37% (76 cases); Tauc gap 13% low and 23% (31 cases, and 1 with no value). Over amorphous materials of all sorts, they were 1% high and 2% for 50 bond lengths, and 1% high and 13% for 53 coordination numbers. No formation energy or thermal conductivity was compared.", "properties": {"density": {"bar": "met", "least_change_taken_as_resolved": "12%"}, "Young's modulus": {"bar": "missed, with an error in a change of 21% (23% among films), against a bar of 11% and 64% for predicting no change", "least_change_taken_as_resolved": "26%"}, "refractive index": {"bar": "missed, with an error in a change of 4.1% among films, against a bar of 3.5% and 19% for predicting no change", "least_change_taken_as_resolved": "7%"}, "dielectric constant κ": {"bar": "missed, with an error in a change of 37% (45% among films), against a bar of 15% and 90% for predicting no change", "least_change_taken_as_resolved": "57%"}, "Tauc gap": {"bar": "missed, with an error in a change of 23%, against a bar of 9% and 39% for predicting no change", "least_change_taken_as_resolved": "26%"}, "mean bond length": {"bar": "missed, with an error in a change of 2.7% among films, against a bar of 2% and 22% for predicting no change", "least_change_taken_as_resolved": "4%"}, "mean coordination number": {"bar": "missed, with an error in a change of 13% (15% among films), against a bar of 10% and 69% for predicting no change", "least_change_taken_as_resolved": "17%"}}}, "atoms_in_the_cell": {"Ge": 16, "O": 68, "Si": 18}, "density_g_per_cm3": 2.76, "youngs_modulus_gpa": 52.077, "mean_coordination": 4.0, "mean_bond_length_angstrom": 1.682, "formation_energy_ev_per_atom": -2.363, "static_dielectric_constant": 4.167, "refractive_index": 1.507, "tauc_gap_ev": 5.214, "bulk_modulus_gpa": 33.301, "shear_modulus_gpa": 21.009, "electronic_dielectric_constant": 2.24, "hse06_gap_between_levels_at_gamma_ev": 5.688, "failures": [], "structure_from_the_learned_potential": {"cubic_cell_side_angstrom": 11.889, "positions_angstrom": {"Ge": [[1.888, 10.966, 7.259], [9.921, 10.784, 6.536], [3.817, 5.298, 0.863], [2.671, 1.608, 2.505], [6.78, 1.34, 4.417], [3.702, 1.092, 5.518], [7.031, 2.717, 8.551], [9.946, 0.819, 4.361], [4.324, 8.173, 0.029], [5.119, 4.506, 6.911], [9.185, 8.683, 7.742], [9.76, 2.014, 7.02], [5.389, 4.652, 3.467], [2.275, 3.659, 7.161], [7.536, 2.104, 10.967], [7.534, 6.393, 6.584]], "O": [[10.761, 9.524, 7.504], [3.616, 9.186, 10.698], [9.897, 11.356, 10.091], [6.996, 1.204, 9.512], [4.978, 4.665, 5.163], [7.382, 2.958, 4.541], [4.504, 10.345, 2.947], [11.276, 5.747, 4.727], [3.001, 0.694, 3.957], [9.231, 1.774, 11.267], [6.0, 8.575, 11.793], [4.42, 5.681, 2.477], [10.045, 6.524, 2.513], [10.082, 9.134, 2.53], [1.704, 2.691, 8.515], [6.89, 10.14, 1.845], [2.103, 5.202, 1.188], [2.279, 9.939, 8.604], [11.031, 0.219, 0.418], [2.986, 8.623, 4.242], [3.346, 11.761, 6.711], [4.585, 3.823, 0.324], [3.593, 8.313, 1.623], [11.709, 1.39, 10.069], [1.063, 4.654, 6.407], [7.361, 3.634, 10.056], [5.572, 2.973, 7.641], [10.598, 9.028, 11.106], [7.037, 5.198, 3.278], [8.262, 0.428, 4.681], [11.856, 4.511, 2.467], [5.459, 7.971, 3.538], [8.173, 7.898, 1.202], [5.369, 3.037, 2.749], [0.718, 0.301, 7.757], [2.413, 3.275, 2.944], [1.178, 8.075, 10.435], [10.696, 11.26, 5.046], [3.541, 4.792, 7.598], [8.478, 9.737, 6.496], [11.135, 2.594, 7.881], [0.422, 8.623, 3.83], [6.627, 7.705, 5.877], [8.649, 9.053, 9.34], [5.454, 1.19, 5.537], [8.208, 10.085, 11.608], [1.854, 5.541, 3.94], [2.972, 2.615, 5.945], [8.307, 5.222, 5.569], [6.209, 0.479, 3.01], [6.332, 5.587, 7.562], [1.15, 10.34, 11.082], [8.884, 6.995, 7.512], [0.388, 8.583, 1.155], [1.184, 1.2, 1.728], [3.951, 1.444, 1.31], [6.639, 10.056, 4.423], [1.327, 7.265, 5.827], [4.143, 6.479, 11.533], [9.481, 4.185, 3.466], [10.582, 1.118, 2.795], [10.261, 2.22, 5.356], [0.189, 10.837, 2.486], [9.504, 0.336, 7.435], [8.156, 7.91, 3.821], [6.515, 2.001, 0.5], [1.381, 9.939, 5.948], [8.326, 2.905, 7.39]], "Si": [[1.549, 8.644, 4.99], [9.109, 7.838, 2.517], [0.266, 8.981, 11.481], [11.701, 0.377, 1.861], [9.365, 9.894, 10.515], [10.68, 5.257, 3.296], [2.127, 9.412, 10.112], [4.101, 8.771, 3.096], [11.69, 9.28, 2.506], [6.064, 10.761, 3.062], [1.581, 4.625, 2.618], [8.079, 4.377, 4.219], [5.14, 2.557, 1.189], [6.752, 8.429, 4.437], [10.46, 0.75, 10.903], [0.399, 1.696, 8.58], [7.295, 9.15, 0.653], [0.926, 5.796, 5.26]]}}, "structure_relaxed_by_dft": {"cubic_cell_side_angstrom": 11.836, "positions_angstrom": {"Ge": [[1.843, 10.921, 7.222], [9.905, 10.776, 6.511], [3.808, 5.253, 0.823], [2.693, 1.577, 2.486], [6.761, 1.327, 4.407], [3.714, 1.087, 5.52], [6.97, 2.714, 8.519], [9.954, 0.861, 4.341], [4.28, 8.128, 0.024], [5.088, 4.495, 6.887], [9.163, 8.658, 7.683], [9.707, 2.062, 7.002], [5.36, 4.653, 3.445], [2.279, 3.649, 7.143], [7.531, 2.101, 10.921], [7.528, 6.351, 6.563]], "O": [[10.744, 9.517, 7.498], [3.572, 9.153, 10.657], [9.86, 11.315, 10.022], [6.984, 1.189, 9.47], [4.953, 4.705, 5.143], [7.322, 2.957, 4.563], [4.461, 10.276, 2.875], [11.21, 5.694, 4.697], [3.002, 0.685, 3.96], [9.234, 1.794, 11.192], [5.942, 8.582, 11.777], [4.392, 5.667, 2.438], [9.978, 6.49, 2.506], [10.019, 9.112, 2.536], [1.726, 2.653, 8.481], [6.905, 10.11, 1.883], [2.094, 5.158, 1.146], [2.227, 9.899, 8.569], [10.965, 0.174, 0.431], [2.962, 8.567, 4.234], [3.312, 11.718, 6.715], [4.595, 3.78, 0.307], [3.53, 8.221, 1.612], [11.709, 1.364, 10.051], [1.043, 4.588, 6.358], [7.309, 3.636, 10.024], [5.5, 2.939, 7.61], [10.506, 8.974, 11.044], [7.015, 5.179, 3.242], [8.267, 0.43, 4.583], [11.801, 4.479, 2.426], [5.423, 7.92, 3.528], [8.13, 7.871, 1.19], [5.338, 3.021, 2.754], [0.658, 0.311, 7.686], [2.416, 3.245, 2.916], [1.146, 8.02, 10.385], [10.723, 11.264, 5.043], [3.516, 4.817, 7.588], [8.477, 9.702, 6.413], [11.072, 2.614, 7.899], [0.397, 8.543, 3.822], [6.587, 7.662, 5.884], [8.573, 9.047, 9.26], [5.47, 1.121, 5.561], [8.142, 10.075, 11.543], [1.843, 5.512, 3.907], [3.038, 2.642, 5.927], [8.316, 5.217, 5.518], [6.134, 0.491, 3.006], [6.351, 5.517, 7.553], [1.102, 10.287, 11.047], [8.889, 6.961, 7.474], [0.354, 8.514, 1.153], [1.23, 1.161, 1.664], [3.973, 1.395, 1.297], [6.541, 10.025, 4.444], [1.311, 7.206, 5.825], [4.149, 6.436, 11.437], [9.434, 4.122, 3.419], [10.621, 1.166, 2.787], [10.231, 2.273, 5.34], [0.214, 10.777, 2.491], [9.422, 0.376, 7.39], [8.103, 7.891, 3.823], [6.534, 1.981, 0.524], [1.352, 9.891, 5.912], [8.264, 2.947, 7.358]], "Si": [[1.526, 8.581, 4.98], [9.05, 7.81, 2.518], [0.224, 8.918, 11.43], [11.686, 0.364, 1.844], [9.293, 9.866, 10.446], [10.621, 5.21, 3.262], [2.084, 9.367, 10.072], [4.06, 8.703, 3.072], [11.629, 9.228, 2.507], [6.008, 10.718, 3.056], [1.579, 4.592, 2.585], [8.047, 4.349, 4.19], [5.147, 2.523, 1.192], [6.699, 8.398, 4.447], [10.439, 0.739, 10.857], [0.4, 1.694, 8.553], [7.259, 9.135, 0.663], [0.912, 5.747, 5.232]]}}, "run_times": ["melt and quench on the learned potential PET-MAD-S 1.6 (with VASP's single points, to correct its pressure), 6 runs (102 atoms): 4,072 to 15,612 s each on 4 vCPUs (AMD EPYC, Intel Xeon).", "r²SCAN+rVV10 relaxation in VASP, 6 runs (102 atoms): 857 to 1,751 s each on 16 vCPUs (AMD EPYC, Intel Xeon).", "r²SCAN response to a field in VASP, 4 runs (102 atoms): 2,394 to 3,246 s each on 16 vCPUs (AMD EPYC, Intel Xeon).", "r²SCAN+rVV10 force constants in VASP, 4 runs (102 atoms): 1,439 to 2,217 s each on 16 vCPUs (AMD EPYC, Intel Xeon).", "r²SCAN+rVV10 elastic constants in VASP, 6 runs (102 atoms): 2,041 to 5,028 s each on 16 vCPUs (AMD EPYC, Intel Xeon).", "HSE06 levels in VASP, 4 runs (102 atoms): 283 to 403 s each on 16 vCPUs (AMD EPYC).", "r²SCAN optical spectrum in VASP, 4 runs (102 atoms): 934 to 1,272 s each on 16 vCPUs (AMD EPYC).", "r²SCAN response to a field in VASP (again, by damped steps, as the Born charges had missed their sum rule) (102 atoms): 5,332 s on 16 vCPUs (AMD EPYC)."]}